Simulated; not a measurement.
{"material": "amorphous SiO₂/largely crystalline HfO₂ with an oxide layer of 75% Tl and 25% Sc", "family": "dipole layers between amorphous silica and largely crystalline hafnia", "design": {"dopant": "Sc", "codopant": "Tl", "share": 75}, "added_cations_1e14_per_cm2": {"Sc": 1.81, "Tl": 5.44}, "method": "Learned potentials made this structure. NEP89 quenched the two films, and PET-MAD relaxed them, and then, with every mass set to 25 u, melted the middle of the stack at 5000 K, held it at 3200 K for 4.5 ps, cooled it to 1400 K in 9 ps and then to 100 K, and relaxed it. r²SCAN at 500 eV (PAW, Γ point, dipole correction) then relaxed it for up to 12 steps, towards 0.12 eV/Å. Atoms tagged 0 stayed where the potentials put them, and those tagged 2 moved as one body. The undoped stacks' and crystalline oxides' values were calculated beforehand in the DFT code, with the same PAW files. A threshold shift is the vacuum step of a blank, which is the same stack with a layer of HfO₂, less this stack's.", "check_against_measurements": "This method missed its check: for six elements, differences between mean shifts were 0.32 V off, where 0.25 was allowed and predicting no change gives 0.44. That supports a large change's direction, and not its size. The other quantities are unchecked. Measured with Sc alone, in other stacks: −0.05 V for a whole film of its oxide, with fixed charge taken out (Adachi et al., ECS Transactions 11(4), 157, 2007). No measured shift was compared for Tl.", "limits": "There is no silicon channel, gate metal or fixed charge, and the layer was put at the interface by hand. The potentials have no explicit long-range electrostatics. PET-MAD's energies favour large dipoles more than r²SCAN's do, so it probably exaggerates differences between layers. The slab's free faces can set its gap. The melt's height is fixed by an assumed volume for each oxide, which the added thickness mostly repeats.", "note": "This is one small glass. Its step scatters from glass to glass by 0.6 to 1.2 V, depending on the layer, so only the mean of many is a prediction. A state's shares are as the DFT code divides it among the atoms, and another division would give other shares.", "zero_of_the_shifts": "The blank only adds HfO₂ to HfO₂, which should shift nothing, yet its vacuum step lies 0.26 ± 0.05 V from that of the stack with no layer, for an unknown cause. So the zero of these shifts is unsure by about that much, and those from the blank were mostly more negative than the measured ones.", "threshold_shift_of_all_cells_V": {"mean": -1.043, "standard_error": 0.072, "cells": 125, "mean_from_the_stack_with_no_layer": -0.776}, "r2SCAN": {"vacuum_step_hafnia_less_silica_eV": -0.78, "slab_gap_eV": 3.041, "highest_filled_state_shares": {"Si": 0.04, "O": 0.77, "Hf": 0.0, "Tl": 0.18, "Sc": 0.0}, "lowest_empty_state_shares": {"Si": 0.0, "O": 0.3, "Hf": 0.07, "Tl": 0.57, "Sc": 0.05}, "threshold_shift_V": -1.194, "largest_force_left_eV_per_angstrom": 0.12, "dopants": {"Sc": {"effective_coordination_number": 4.49, "oxygen_bond_angstrom": 2.031, "share_of_its_oxygens_on_Si": 0.62, "share_of_its_oxygens_on_Hf": 0.38}, "Tl": {"effective_coordination_number": 3.15, "oxygen_bond_angstrom": 2.599, "share_of_its_oxygens_on_Si": 0.45, "share_of_its_oxygens_on_Hf": 0.65}}, "Si_O_Si_bridges": 44, "oxygens_on_one_Si": 8, "O_O_bonds": 0}, "structure_from_the_learned_potentials": {"cell_angstrom": [10.5, 10.5, 29.0], "elements": "Si Si O O O Si O Si Si O O Si O O Si O O O O O O Si O O Si Si Si Si O O O Si O O O O Si O Si O O O O O Si O O O Si O O Si O Si O O Si O O O Si O Si O O O O O Si O Si O O O O Hf O Hf O Hf O O Hf O Hf Hf O O Hf O O O Hf O Hf O Hf O O O Hf O Hf O Hf Hf O Hf O O O O O O O O O O O O Hf O O O O Hf Hf O O Hf O O O Hf Hf Hf O Hf O O Hf O O O Tl Tl O Tl Sc O O Sc O Tl Tl O O Tl", "tags": "01101100010001111011011010111101100111011111110010010011101000001100010021211111222212222112121221111122111221211121212122121212122221222111221111111111111111", "positions_angstrom": [[5.265, 9.789, 6.21], [7.581, 5.717, 9.245], [0.905, 6.285, 13.535], [4.364, 3.748, 6.615], [8.562, 5.031, 10.372], [1.01, 4.794, 12.875], [2.082, 4.79, 7.266], [4.171, 7.804, 8.224], [0.012, 1.104, 6.937], [3.48, 9.927, 11.949], [4.382, 6.175, 7.943], [0.307, 8.926, 5.946], [2.952, 1.602, 7.42], [2.787, 2.315, 14.498], [9.195, 8.752, 11.258], [7.449, 3.726, 13.247], [6.291, 5.846, 12.492], [5.263, 8.869, 7.588], [9.92, 2.592, 10.849], [9.202, 10.38, 11.195], [6.665, 4.502, 8.736], [3.78, 8.424, 11.399], [1.788, 2.929, 9.163], [0.81, 10.486, 6.049], [0.722, 9.425, 15.661], [8.231, 9.89, 6.183], [1.175, 7.777, 12.941], [6.553, 7.189, 11.63], [2.558, 4.384, 12.813], [0.848, 0.527, 15.575], [0.596, 0.721, 8.435], [6.132, 4.208, 12.492], [0.258, 3.812, 13.921], [3.448, 6.298, 5.574], [4.139, 8.991, 5.284], [7.875, 8.104, 11.995], [2.679, 0.739, 11.461], [7.585, 2.093, 9.733], [2.056, 1.378, 8.753], [2.592, 7.602, 12.147], [9.248, 8.241, 9.746], [1.03, 8.819, 14.142], [6.66, 6.808, 10.055], [4.9, 3.713, 13.461], [9.933, 4.143, 10.314], [3.468, 2.033, 11.978], [1.498, 8.148, 5.155], [10.365, 4.466, 8.742], [10.015, 1.214, 11.743], [6.758, 9.815, 5.524], [2.825, 8.132, 7.365], [6.406, 3.113, 9.552], [8.307, 6.558, 8.035], [2.994, 7.885, 5.758], [3.86, 8.137, 9.791], [2.862, 0.575, 9.855], [3.416, 3.068, 13.236], [8.932, 0.849, 6.574], [0.034, 8.174, 11.896], [9.318, 9.075, 5.256], [3.603, 5.219, 6.835], [0.397, 2.699, 6.827], [4.455, 2.186, 7.222], [5.073, 0.924, 6.385], [5.817, 3.631, 11.012], [0.412, 4.88, 11.384], [5.297, 2.321, 8.621], [10.45, 8.149, 7.364], [1.056, 3.74, 7.936], [5.257, 8.1, 11.958], [9.045, 8.014, 8.194], [8.076, 9.159, 7.616], [2.182, 5.74, 23.785], [2.01, 8.793, 16.442], [9.178, 5.74, 23.782], [9.254, 8.669, 18.429], [4.031, 7.455, 18.129], [3.956, 6.064, 19.711], [7.391, 7.419, 18.016], [7.464, 0.77, 19.685], [9.171, 2.93, 23.841], [2.177, 0.489, 23.791], [0.429, 1.781, 23.419], [0.433, 0.528, 21.836], [9.199, 3.302, 18.264], [9.185, 9.619, 22.322], [9.183, 0.491, 23.793], [0.428, 3.254, 22.033], [3.93, 7.03, 23.418], [3.996, 2.227, 18.135], [5.735, 7.156, 20.0], [5.68, 8.18, 23.845], [7.48, 5.989, 19.687], [5.676, 0.489, 23.778], [2.224, 8.637, 18.47], [7.438, 0.522, 21.835], [2.181, 4.367, 22.314], [9.076, 4.611, 20.139], [2.217, 4.659, 20.119], [0.592, 2.187, 17.996], [5.697, 3.327, 18.625], [5.731, 9.873, 20.177], [9.176, 4.365, 22.316], [7.416, 5.776, 21.836], [0.404, 6.048, 19.738], [3.928, 0.8, 19.706], [7.389, 4.675, 18.076], [5.673, 4.37, 22.318], [2.182, 2.932, 23.842], [9.144, 7.183, 19.886], [2.18, 8.182, 23.844], [0.458, 9.903, 18.357], [2.257, 9.9, 20.154], [7.419, 9.914, 18.132], [7.435, 8.5, 22.033], [9.23, 1.899, 19.763], [5.675, 5.738, 23.796], [9.115, 9.876, 20.138], [3.918, 0.52, 21.83], [5.696, 1.89, 20.038], [5.681, 9.611, 22.315], [5.673, 2.93, 23.842], [0.438, 7.404, 18.174], [3.931, 8.496, 22.025], [9.45, 1.416, 13.229], [3.925, 1.78, 23.412], [2.245, 3.454, 18.442], [3.927, 3.244, 22.017], [5.731, 4.62, 20.184], [7.429, 7.029, 23.42], [0.433, 8.5, 22.023], [0.435, 5.777, 21.831], [7.423, 3.25, 22.023], [0.503, 0.84, 19.699], [0.433, 7.034, 23.414], [2.182, 9.618, 22.316], [3.934, 5.773, 21.834], [5.706, 8.61, 18.609], [2.038, 3.98, 16.488], [4.036, 9.94, 18.199], [7.426, 1.783, 23.414], [9.185, 8.18, 23.845], [2.217, 1.933, 19.929], [7.338, 2.164, 18.11], [8.019, 0.213, 15.717], [3.608, 5.627, 15.772], [2.212, 7.148, 19.91], [7.107, 5.998, 15.979], [8.929, 3.015, 14.183], [9.36, 3.055, 16.157], [0.292, 4.688, 18.293], [1.015, 2.508, 15.651], [4.09, 4.729, 18.193], [6.615, 0.029, 9.916], [10.473, 6.002, 16.102], [1.103, 0.788, 11.797], [9.725, 8.956, 16.222], [3.818, 0.136, 15.511]]}, "structure_after_r2SCAN": {"cell_angstrom": [10.5, 10.5, 29.0], "elements": "Si Si O O O Si O Si Si O O Si O O Si O O O O O O Si O O Si Si Si Si O O O Si O O O O Si O Si O O O O O Si O O O Si O O Si O Si O O Si O O O Si O Si O O O O O Si O Si O O O O Hf O Hf O Hf O O Hf O Hf Hf O O Hf O O O Hf O Hf O Hf O O O Hf O Hf O Hf Hf O Hf O O O O O O O O O O O O Hf O O O O Hf Hf O O Hf O O O Hf Hf Hf O Hf O O Hf O O O Tl Tl O Tl Sc O O Sc O Tl Tl O O Tl", "tags": "01101100010001111011011010111101100111011111110010010011101000001100010021211111222212222112121221111122111221211121212122121212122221222111221111111111111111", "positions_angstrom": [[5.265, 9.789, 6.21], [7.613, 5.695, 9.247], [1.064, 6.254, 13.424], [4.364, 3.748, 6.615], [8.6, 5.006, 10.373], [1.224, 4.771, 12.77], [2.082, 4.79, 7.266], [4.171, 7.804, 8.224], [0.012, 1.104, 6.937], [3.626, 9.931, 11.913], [4.382, 6.175, 7.943], [0.307, 8.926, 5.946], [2.952, 1.602, 7.42], [3.046, 2.256, 14.316], [9.32, 8.755, 11.265], [7.7, 3.68, 13.3], [6.517, 5.792, 12.48], [5.263, 8.869, 7.588], [9.942, 2.572, 10.866], [9.323, 10.386, 11.233], [6.665, 4.502, 8.736], [3.927, 8.419, 11.389], [1.791, 2.927, 9.164], [0.81, 10.486, 6.049], [1.244, 9.395, 15.652], [8.231, 9.89, 6.183], [1.352, 7.756, 12.896], [6.692, 7.16, 11.645], [2.778, 4.378, 12.641], [1.308, 0.494, 15.545], [0.596, 0.721, 8.435], [6.405, 4.148, 12.487], [0.568, 3.77, 13.854], [3.448, 6.298, 5.574], [4.139, 8.991, 5.284], [8.011, 8.081, 12.004], [2.82, 0.739, 11.408], [7.711, 2.059, 9.452], [2.056, 1.378, 8.753], [2.733, 7.573, 12.062], [9.311, 8.263, 9.742], [1.39, 8.768, 14.125], [6.733, 6.808, 10.065], [5.117, 3.679, 13.387], [9.974, 4.12, 10.315], [3.668, 2.038, 11.81], [1.498, 8.148, 5.155], [10.365, 4.466, 8.742], [10.154, 1.215, 11.77], [6.758, 9.815, 5.524], [2.825, 8.132, 7.365], [6.502, 3.065, 9.481], [8.307, 6.558, 8.035], [2.994, 7.885, 5.758], [3.963, 8.148, 9.787], [2.891, 0.535, 9.802], [3.639, 3.063, 13.082], [8.932, 0.849, 6.574], [0.169, 8.22, 11.919], [9.318, 9.075, 5.256], [3.603, 5.219, 6.835], [0.397, 2.699, 6.827], [4.455, 2.186, 7.222], [5.073, 0.924, 6.385], [6.107, 3.508, 11.026], [0.518, 4.843, 11.324], [5.297, 2.321, 8.621], [10.45, 8.149, 7.364], [1.056, 3.74, 7.936], [5.383, 8.055, 11.981], [9.045, 8.014, 8.194], [8.076, 9.159, 7.616], [2.894, 5.75, 23.746], [2.598, 8.806, 16.36], [9.89, 5.75, 23.742], [9.942, 8.657, 18.42], [4.721, 7.433, 18.068], [4.646, 6.054, 19.661], [8.075, 7.402, 17.992], [8.152, 0.768, 19.667], [9.883, 2.941, 23.802], [2.889, 0.5, 23.752], [1.141, 1.792, 23.38], [1.145, 0.538, 21.796], [9.872, 3.304, 18.28], [9.896, 9.629, 22.282], [9.895, 0.501, 23.754], [1.14, 3.264, 21.994], [4.642, 7.04, 23.378], [4.696, 2.207, 18.091], [6.42, 7.16, 19.968], [6.392, 8.19, 23.805], [8.169, 5.99, 19.659], [6.387, 0.5, 23.738], [2.92, 8.636, 18.408], [8.15, 0.533, 21.796], [2.893, 4.378, 22.275], [9.773, 4.609, 20.102], [2.925, 4.658, 20.068], [1.239, 2.174, 17.953], [6.383, 3.311, 18.597], [6.413, 9.878, 20.138], [9.887, 4.375, 22.276], [8.128, 5.786, 21.796], [1.119, 6.044, 19.704], [4.619, 0.788, 19.659], [8.086, 4.669, 18.051], [6.385, 4.38, 22.279], [2.894, 2.942, 23.803], [9.842, 7.166, 19.858], [2.892, 8.192, 23.804], [1.15, 9.898, 18.315], [2.958, 9.897, 20.103], [8.108, 9.894, 18.136], [8.146, 8.51, 21.993], [9.916, 1.899, 19.757], [6.387, 5.748, 23.757], [9.83, 9.888, 20.11], [4.63, 0.531, 21.791], [6.38, 1.896, 20.013], [6.393, 9.622, 22.275], [6.384, 2.94, 23.803], [1.141, 7.394, 18.149], [4.643, 8.507, 21.985], [9.644, 1.419, 13.273], [4.637, 1.791, 23.372], [2.935, 3.427, 18.382], [4.639, 3.254, 21.978], [6.424, 4.624, 20.138], [8.141, 7.04, 23.38], [1.145, 8.51, 21.983], [1.146, 5.788, 21.791], [8.134, 3.26, 21.984], [1.187, 0.83, 19.66], [1.145, 7.044, 23.374], [2.894, 9.628, 22.277], [4.646, 5.784, 21.794], [6.386, 8.602, 18.581], [2.693, 3.882, 16.414], [4.723, 9.924, 18.146], [8.137, 1.794, 23.374], [9.897, 8.19, 23.806], [2.905, 1.927, 19.867], [8.023, 2.146, 18.096], [8.605, 0.226, 15.779], [4.268, 5.58, 15.742], [2.92, 7.157, 19.863], [7.92, 6.041, 15.986], [9.257, 3.047, 14.238], [9.915, 3.057, 16.163], [0.998, 4.672, 18.265], [1.465, 2.482, 15.649], [4.768, 4.712, 18.135], [6.758, 0.018, 9.886], [11.265, 5.966, 16.11], [1.252, 0.838, 11.786], [10.287, 8.904, 16.276], [4.254, 0.167, 15.342]]}, "run_times": ["melt and quench of 2 cells with the learned potential PET-MAD, 64 runs (158 atoms): 2,250 to 5,019 s each on 4 vCPUs (AMD EPYC, Intel Xeon).", "r²SCAN relaxation, 125 runs (158 atoms): 89 to 966 s each on 16 vCPUs (AMD EPYC, Intel Xeon).", "HSE06 single point, 4 runs (158 atoms): 521 to 695 s each on 16 vCPUs (AMD EPYC, Intel Xeon)."]}